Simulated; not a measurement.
{"formula": "Ni2HfGa", "space_group": "Fm-3m", "property": "an error bar on a formation energy", "method": {"name": "BEEF-vdW's ensemble, starting from the crystal as relaxed in r²SCAN", "program": "VASP 6.6.1", "settings": {"compare": "elements"}, "run_in": "BEEF-vdW", "as_run": ["Energies in BEEF-vdW, by VASP. Each spread is one standard deviation over its ensemble of functionals, with the structures and densities held.", "The crystal was relaxed again in BEEF-vdW, without spin, as its ground state had no moments, and its volume grew by 4.3%."], "by_quantity": ["formation energy: BEEF-vdW, with its ensemble's spread"], "in_general": "The crystal, its elements and competing phases are relaxed in BEEF-vdW, which has an ensemble of variants (Wellendorff et al., 2012). All variants are GGAs with the same dispersion, so their spread misses shared errors. Of our 124 nonmagnetic compounds, 65% had a measured enthalpy within one spread. BEEF-vdW's formation enthalpies averaged 0.18 eV per atom too shallow for insulators, 0.12 for carbides, nitrides and borides, and about right for intermetallics. VASP gives the energies, their parts, forces and stresses, and ASE makes the ensemble's members from the parts. Our own scripts step the structures to their minima, take differences between phases, and work out the members' spread and shares."}, "notes": ["Energies in BEEF-vdW, by VASP. Each spread is one standard deviation over its ensemble of functionals, with the structures and densities held.", "It wasn't set against any competing phase."], "values": {"formation_energy_in_BEEF-vdW_in_eV_per_atom": -0.538, "spread_of_the_formation_energy_over_BEEF-vdW's_ensemble_in_eV_per_atom": 0.053}, "structure": {"cell": {"a": 6.024}, "sites": [["Ni", "8c", 0.25, 0.25, 0.25], ["Hf", "4a", 0, 0, 0], ["Ga", "4b", 0.5, 0.5, 0.5]], "relaxed_in": "r²SCAN", "starting_structure": "a measured one from the Crystallography Open Database"}, "notes_on_the_results": {"notes": ["The crystal was relaxed again in BEEF-vdW, without spin, as its ground state had no moments, and its volume grew by 4.3%.", "Formation energy: −0.538 eV per atom, with a spread of 0.053, from ferromagnetic fcc Ni (space group Fm-3m), hcp Hf (space group P6_3/mmc) and α-Ga (space group Cmce)."], "on_the_method": {"uncertainty_of_the_calculation": {"formation energy": "0.05 eV per atom"}}}, "run_times": {"this_calculation": ["VASP, BEEF-vdW single point (4 atoms, 5×5×5 k-mesh, light settings): 19 s on 16 vCPUs (Intel Xeon).", "The learned potential PET-OMat, finite-difference Hessian to precondition DFT's relaxation, 2 runs (4 atoms): 8 to 12 s each on 4 vCPUs (AMD EPYC).", "VASP, BEEF-vdW relaxation, 2 runs (4 atoms): 63 s (7×7×7 k-mesh, 4 steps) and 2.5 min (2,000 k-points, 3 steps) on 16 vCPUs (AMD EPYC).", "VASP, BEEF-vdW single point with its error ensemble, 4 runs: from 40 s (1 atom, 21×21×21 k-mesh, spin-polarised) to 2.6 min (4 atoms, 1,440 k-points) on 16 vCPUs, summing to 5.5 min.", "Together these used 2.5 vCPU-hours."]}}